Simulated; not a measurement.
{"formula": "Ba3SbP", "space_group": "P2_1/c", "property": "relaxed structure and formation energy", "method": {"name": "r²SCAN+rVV10", "program": "dft", "known_error": "On compounds with a large volume per atom in our tests, it missed measured formation enthalpies by 0.06 eV per atom and volumes by 1.7% on average. Its competing phases and elements may have used any of our builds. Put on one zero, their energies agreed within 0.13 meV per atom in nine of ten, but about one magnetic run in fifty ended in another state."}, "notes": ["A learned potential took the relaxation's first steps, and DFT finished it. No distortion of lower symmetry was looked for, except any that an order of spins or orbitals brings, so the crystal may be unstable against one.", "The values with spin–orbit coupling rest on a further run, with no atom moved. All the others leave it out.", "The hull is built from a list of measured and predicted phases of these elements, in the same method. Most of those were relaxed by a learned potential and then loosely by DFT, which in a few left the potential's cell as it was.", "A label such as Ba1 counts that element's sites, in the structure's order.", "The formation energy is relative to bcc Ba, rhombohedral Sb and black P (measured enthalpies usually start from red P or else from white P, which lies higher).", "Without spin–orbit coupling, a narrow gap in r²SCAN+rVV10 of a compound of Sb, Te, Hg or Tl can be too wide as well as too narrow."], "structure": {"cell": {"a": 9.634, "b": 8.948, "c": 9.319, "beta": 100.26}, "sites": [["Ba", "4e", 0.0464, 0.0005, 0.2192], ["Ba", "4e", 0.2602, 0.6109, 0.0783], ["Ba", "4e", 0.3718, 0.2082, 0.9793], ["Sb", "4e", 0.4062, 0.5654, 0.7628], ["P", "4e", 0.0636, 0.216, 0.5159]], "relaxed_in": "r²SCAN+rVV10", "before_relaxation": {"source": "a calculated one from the Alexandria database", "space_group": "P2_1/c", "cell": {"a": 9.74, "b": 8.989, "c": 9.523, "beta": 99.67}, "sites": [["Ba", "4e", 0.0499, 0.0055, 0.2187], ["Ba", "4e", 0.2601, 0.614, 0.0764], ["Ba", "4e", 0.3719, 0.2055, 0.9838], ["Sb", "4e", 0.4087, 0.5655, 0.7652], ["P", "4e", 0.0617, 0.2172, 0.5092]]}}, "values": {"formation_energy_eV_per_atom": -1.25, "energy_above_hull_meV_per_atom": 29, "cohesive_energy_eV_per_atom": 3.85, "band_gap_eV": 0.93, "gap_is_direct": false, "least_direct_gap_eV": 1.03, "density_g_per_cm3": 4.75, "volume_Å3_per_atom": 39.52, "magnetic_order": "none", "formation_energy_with_spin_orbit_eV_per_atom": -1.252, "band_gap_with_spin_orbit_eV": 0.92, "least_direct_gap_with_spin_orbit_eV": 1.03, "dimensions_of_bonding": 3, "is_polar": false, "nearest_neighbours_Å": {"Ba–P": 3.12, "Ba–Sb": 3.47}, "neighbours": {"Ba1": "4 P at 3.19 to 3.45 Å and 1 Sb at 3.47 Å [BaP₄, all to one side, with angles of 73 to 158°]", "Ba2": "2 P at 3.23 and 3.48 Å and 3 Sb (1 at 3.50, 1 at 3.53 and 1 at 3.65 Å)", "Ba3": "1 P at 3.12 Å and 4 Sb at 3.55 to 3.83 Å", "Sb": "8 Ba at 3.47 to 3.83 Å", "P": "7 Ba at 3.12 to 3.48 Å"}, "shortest_distances_of_other_pairs_Å": {"Ba–Ba": 3.74}, "lowest_mixture_of_other_formulas": [{"formula": "Ba3P2", "space_group": "I-42d", "share_of_atoms": 0.5, "formation_energy_eV_per_atom": -1.259, "structure_is_from": "the Materials Project"}, {"formula": "Ba3Sb2", "space_group": "Pnma", "share_of_atoms": 0.5, "formation_energy_eV_per_atom": -1.299, "structure_is_from": "our own calculations"}], "energy_above_that_mixture_meV_per_atom": 29}, "notes_on_the_results": {"notes": ["Through its 4 P, Ba1 shares edges with 6 Ba, and corners with 12 Ba (Ba–P–Ba 82 to 161°). Through its 2 P, Ba2 shares edges with 3 Ba, and corners with 6 Ba (Ba–P–Ba 73 to 158°). Through its 1 P, Ba3 shares corners with 6 Ba (Ba–P–Ba 73 to 158°). That count leaves out Sb.", "Learned potentials relaxed some other structures of this formula and put them higher, and DFT didn't calculate them. The nearest is in space group Pm-3m, and is estimated to lie about 175 meV per atom higher.", "The relaxed crystal is itself among the listed phases, one from Alexandria.", "No moments survive from a start with parallel spins.", "The band gap is indirect, from the zone-boundary point k = (0.5, 0, 0) to a point near k = (0.07, 0, −0.51). The least direct gap lies at a point near k = (0.15, 0.24, 0.3). Here k is in the reciprocal axes of the conventional cell."]}, "run_times": {"relaxation_and_ground_state": ["The learned potential PET-MAD, first guess at the structure, which DFT may not use (20 atoms): 12 s on 4 vCPUs (Intel Xeon).", "r²SCAN+rVV10 single point, 2 runs (20 atoms): 10 s (3×3×3 k-mesh) and 16 s (18 k-points, spin-polarised) on 16 vCPUs (AMD EPYC).", "r²SCAN+rVV10 relaxation, 2 runs (20 atoms): 21 s (54 k-points, 2 steps) and 24 s (24 k-points, 7 steps) on 16 vCPUs (AMD EPYC).", "r²SCAN+rVV10 single point with band energies, 4 runs (20 atoms, 36 k-points): from 14 s (bands at 11 k-points) to 40 s (bands at 90 k-points) on 16 vCPUs (AMD EPYC), summing to 1.8 min.", "r²SCAN+rVV10+SOC single point with band energies (20 atoms, 3×3×3 k-mesh, bands at 14 k-points): 37 s on 16 vCPUs (AMD EPYC).", "Together these used 59 vCPU-minutes."]}}